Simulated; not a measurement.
{"formula": "Ba4EuPt3O12", "space_group": "C2/m", "property": "electric field gradients and quadrupole couplings", "method": {"name": "r²SCAN", "program": "dft", "known_error": "In our tests on 74 crystals, none a known magnet or with a U, 83 quadrupole couplings lay typically 10% from the measured ones, but small ones can be far off, and in four salts with nearly degenerate d orbitals Fe's Mössbauer splittings were mostly 1.6 to 3 times too large."}, "notes": ["The gradients are for atoms at rest. Vzz is the tensor's principal value of largest size. A coupling is the size of eQVzz/h, for the isotope's tabulated quadrupole moment Q (Stone, IAEA, INDC(NDS)-0833, 2021). A site's number counts its element's sites in the structure's order.", "Spin–orbit coupling is left out, which can move the gradients at and beside Eu and Pt. In our tests it moved some heavy elements' by next to nothing, and Bi's in Bi₂Se₃ by over half.", "The gradients are those of the magnetic state, whose order, uneven filling of the orbitals or slight distortion can give a site a gradient or an asymmetry that the structure's symmetry forbids. Where it makes a site's atoms differ, the largest is given. An NQR line leaves out the hyperfine field of that order, which would split it.", "The remaining notes are on the crystal's structure and ground state.", "r²SCAN can make the volume of a compound of divalent Eu 5% too small. It also binds trivalent Eu too weakly, by about 0.6 eV for each Eu atom beyond its usual error, in our test against measurement.", "r²SCAN can choose the wrong magnetic order in a metal."], "caution": "Some of these results are doubtful; see the notes after them.", "values": {"sites": {"Ba1": {"Vzz_1e21_V_per_m2": 7.92, "asymmetry": 0.23, "isotope": "137Ba", "quadrupole_coupling_size_MHz": 45.2, "highest_NQR_line_MHz": 22.8}, "Ba2": {"Vzz_1e21_V_per_m2": 5.06, "asymmetry": 0.51, "isotope": "137Ba", "quadrupole_coupling_size_MHz": 28.9, "highest_NQR_line_MHz": 15.0}, "Eu": {"Vzz_1e21_V_per_m2": null}, "Pt1": {"Vzz_1e21_V_per_m2": null}, "Pt2": {"Vzz_1e21_V_per_m2": null}, "O1": {"Vzz_1e21_V_per_m2": 11.7, "asymmetry": 0.33, "Vzz_axis": "towards a neighbouring Pt", "isotope": "17O", "quadrupole_coupling_size_MHz": 7.25, "highest_NQR_line_MHz": 2.13}, "O2": {"Vzz_1e21_V_per_m2": -11.5, "asymmetry": 0.31, "Vzz_axis": "along b", "isotope": "17O", "quadrupole_coupling_size_MHz": 7.1, "highest_NQR_line_MHz": 2.09}, "O3": {"Vzz_1e21_V_per_m2": 10.9, "asymmetry": 0.21, "Vzz_axis": "towards a neighbouring Pt", "isotope": "17O", "quadrupole_coupling_size_MHz": 6.77, "highest_NQR_line_MHz": 2.01}, "O4": {"Vzz_1e21_V_per_m2": -12.2, "asymmetry": 0.3, "Vzz_axis": "at 90° to its shortest bond (to Pt)", "isotope": "17O", "quadrupole_coupling_size_MHz": 7.56, "highest_NQR_line_MHz": 2.23}}}, "structure": {"cell": {"a": 10.256, "b": 5.861, "c": 11.094, "beta": 113.63}, "sites": [["Ba", "4i", 0.1321, 0, 0.376], ["Ba", "4i", 0.2717, 0, 0.8581], ["Eu", "2a", 0, 0, 0], ["Pt", "2d", 0, 0.5, 0.5], ["Pt", "4i", 0.4337, 0, 0.2334], ["O", "4i", 0.241, 0, 0.093], ["O", "4i", 0.3762, 0, 0.6041], ["O", "8j", 0.0015, 0.2593, 0.8543], ["O", "8j", 0.1113, 0.2775, 0.6463]], "relaxed_in": "r²SCAN", "starting_structure": "a guess, made by putting other elements into another crystal's structure, and relaxing or resizing it with learned potentials"}, "ground_state": {"method": "r²SCAN", "program": "dft", "energy_above_hull_meV_per_atom": 3, "magnetic_order": "ferromagnetic"}, "notes_on_the_results": {"notes": ["In 10²¹ V/m², Vzz comes out as −5.38 (asymmetry 0.81) at Eu. That isn't given as a value, since the f shell isn't half full, and this calculation can't be relied on for which of its orbitals are filled.", "In 10²¹ V/m², Vzz comes out as −2.33 (asymmetry 0.70) at Pt1 and +4.91 (asymmetry 0.77) at Pt2. That isn't given as a value, since it's what is left of large parts that cancel, on which our codes have disagreed.", "By Löwdin's projections, O1's p orbital along the axis of Vzz holds 1.45 electrons, and the two across it 1.73 each on average; O2's p orbital along the axis of Vzz holds 1.81 electrons, and the two across it 1.55 each on average; O4's p orbital along the axis of Vzz holds 1.82 electrons, and the two across it 1.54 each on average. These counts move charge from anions to cations, so they compare only between sites with like neighbours, and to about 0.03 electron. In our tests such counts followed large changes of a gradient, but not always those of about 10%.", "At Ba1 and Ba2, a coarser mesh of k-points may change the gradient by up to a quarter, or by 0.04 × 10²¹ V/m² where it is small.", "Where the asymmetry is near 1, Vzz's sign and axis say little.", "The remaining notes are on the crystal's structure and ground state.", "Its Eu has a moment of about 6 μB, which marks it as trivalent, or nearly so. The real trivalent ion has no moment in its ground state, since its orbital moment, which is left out here, cancels its spin. r²SCAN also puts its one empty majority-spin 4f level at or just above the Fermi level, which closes any real gap or makes it far too narrow.", "The ground state's Fermi level lies about 0.4 eV below a gap of about 2.1 eV, with 2 holes between them for every 20 atoms. r²SCAN puts europium's filled 4f states too high, which often closes a gap, and then makes its magnetic order unreliable. In that functional the crystal's electrons nearly fill whole bands, so the real one may well be a semiconductor."]}, "run_times": {"this_property": ["r²SCAN single point with electric field gradients, 2 runs (20 atoms, spin-polarised): 2.6 min (605 k-points) and 3.3 min (324 k-points) on 16 vCPUs.", "r²SCAN single point (20 atoms, 576 k-points, spin-polarised): 7.5 min on 16 vCPUs (Intel Xeon).", "Together these used 3.6 vCPU-hours."]}}